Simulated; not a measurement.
{"formula": "SmH3", "space_group": "P-3c1", "property": "elastic stiffness", "method": {"name": "r²SCAN, from the stresses under strains of about 1% with the atoms relaxed, at 0 K", "program": "our DFT code", "known_error": "In our tests of r²SCAN on semiconductors and insulators without moments, the bulk modulus was typically 6% from the measured one (167 crystals), and the shear modulus 4%, mostly too high (57)."}, "notes": ["The constants are the independent ones, in Voigt's notation, with x along a and y in the plane of a and b.", "The first three moduli are a polycrystal's, as Hill's means of Reuss's and Voigt's bounds, and they give the sound speeds and the Debye temperature. The hydrostatic bulk modulus is a single crystal's, in the limit of zero pressure. The minimum conductivity is Cahill's estimate of what vibrations alone would carry in the same solid fully disordered, at high temperature, and isn't the crystal's.", "An elastically stable crystal can still have unstable vibrations.", "With 4f held in the core, any softening from those electrons' order or their response to a strain is left out. In our tests on 19 such crystals of trivalent lanthanides, eight of them elements, the bulk modulus was typically 4% from the measured one.", "The remaining notes are on the crystal's structure and ground state.", "Sm is calculated as trivalent, with its 4f electrons held in the core, so their moment and levels are left out. Its PAW file is pslibrary's, regenerated with an added f projector that was set by agreement with VASP.", "Sm's empty 4f level may really lie below the conduction band, and narrow the gap."], "caution": "The crystal's structure or ground state is in some doubt; see the notes after the results.", "values": {"bulk_modulus_GPa": 77.0, "shear_modulus_GPa": 52.7, "young_modulus_GPa": 129, "poisson_ratio": 0.22, "elastically_stable": true, "elastic_constants_GPa": {"C11": 181, "C12": 51.9, "C13": 17.1, "C33": 164, "C44": 34.5, "C14": -1.2}, "density_g_per_cm3": 6.08, "hydrostatic_bulk_modulus_GPa": 76.4, "bulk_modulus_bounds_GPa": [76.4, 77.6], "shear_modulus_bounds_GPa": [49.3, 56.0], "universal_anisotropy_index": 0.69, "bulk_over_shear_modulus": 1.46, "young_moduli_along_x_y_z_GPa": [165, 165, 162], "linear_compressibilities_along_x_y_z_per_TPa": [3.91, 3.91, 5.27], "longitudinal_sound_speed_km_per_s": 4.92, "transverse_sound_speed_km_per_s": 2.94, "mean_sound_speed_km_per_s": 3.26, "debye_temperature_K": 443, "minimum_lattice_thermal_conductivity_W_per_m_K": 1.3}, "measured": ["Measured on SmH3 (hcp): bulk modulus 70 GPa (pressure derivative fixed at 4, X-ray compression).", "Measured on SmH3 (hexagonal, P-3c1): density 6.06 g/cm³."], "structure": {"cell": {"a": 6.533, "c": 6.801}, "sites": [["Sm", "6f", 0.3371, 0, 0.25], ["H", "2a", 0, 0, 0.25], ["H", "4d", "1/3", "2/3", 0.1855], ["H", "12g", 0.0302, 0.3513, 0.9081]], "relaxed_in": "r²SCAN", "starting_structure": "a calculated one from the Materials Project"}, "ground_state": {"method": "r²SCAN", "program": "our DFT code", "energy_above_hull_meV_per_atom": 0, "magnetic_order_without_4f_moments": "none"}, "notes_on_the_results": {"notes": ["The remaining notes are on the crystal's structure and ground state.", "In r²SCAN, a gap as narrow as this crystal's is often half the real one, or less."]}, "run_times": {"this_property": ["Our DFT code, r²SCAN relaxation in a fixed cell for the elastic constants, 4 runs (24 atoms, 1,210 k-points, 4 steps): 95 s to 2.0 min each on 16 vCPUs (AMD EPYC), summing to 7.1 min."]}}